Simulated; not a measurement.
{"formula": "CsLiN2H4S2O6", "space_group": "P-1", "property": "dielectric response", "method": {"name": "r²SCAN perturbation theory, at 0 K", "program": "dft"}, "notes": ["Harmonic stretches of bonds to H lie several per cent above the real ones.", "Any group that turns in the real crystal, and would add to the static permittivity, is held here in one orientation.", "The indices and the reflectance, at normal incidence, hold well below the gap and above the vibrations, and the polarisability is by Clausius and Mossotti's relation. A single permittivity is a mean over directions, and the single index and the reflectance follow from the mean electronic permittivity. The principal indices are listed lowest first, and the birefringence is their spread.", "Tensors have x along a and y in the plane of a and b, and a Born tensor is that of the atom at its site's listed position, with a row for each direction of the field. An element's sites are numbered in the structure's order.", "The listed frequencies are harmonic, at Γ and transverse, with each degenerate set given once. Stability away from Γ wasn't calculated.", "The remaining notes are on the crystal's structure and ground state.", "The gap in r²SCAN is typically 20 to 30% too narrow, by our tests."], "structure": {"cell": {"a": 5.524, "b": 7.889, "c": 9.917, "alpha": 75.34, "beta": 76.34, "gamma": 87.4}, "sites": [["Cs", "2i", 0.1919, 0.2514, 0.0885], ["Li", "2i", 0.3537, 0.1123, 0.7092], ["N", "2i", 0.1352, 0.605, 0.3489], ["N", "2i", 0.1507, 0.8444, 0.5512], ["H", "2i", 0.0224, 0.4655, 0.6391], ["H", "2i", 0.1099, 0.7731, 0.4857], ["H", "2i", 0.1926, 0.9708, 0.4945], ["H", "2i", 0.2827, 0.5244, 0.3606], ["S", "2i", 0.1976, 0.7429, 0.1882], ["S", "2i", 0.3941, 0.7595, 0.6127], ["O", "2i", 0.0237, 0.1481, 0.8138], ["O", "2i", 0.2439, 0.6482, 0.0764], ["O", "2i", 0.3234, 0.5784, 0.6866], ["O", "2i", 0.3858, 0.2271, 0.507], ["O", "2i", 0.4173, 0.8417, 0.1849], ["O", "2i", 0.4265, 0.867, 0.708]], "relaxed_in": "r²SCAN", "starting_structure": "a measured one from the Crystallography Open Database"}, "values": {"static_permittivity": 5.05, "electronic_permittivity": 2.31, "ionic_permittivity": 2.73, "refractive_index": 1.52, "principal_refractive_indices": [1.516, 1.521, 1.527], "birefringence": 0.011, "reflectance_below_the_gap": 0.043, "electronic_polarisability_Å3_per_formula_unit": 14.8, "static_permittivity_tensor": [[5.52, 0.22, -0.26], [0.22, 4.72, 0.24], [-0.26, 0.24, 4.89]], "electronic_permittivity_tensor": [[2.33, 0.01, 0], [0.01, 2.31, 0.01], [0, 0.01, 2.3]], "born_charges_e": [{"site": "Cs", "mean": 1.34, "tensor": [[1.35, -0.01, -0.01], [0.02, 1.3, -0.03], [0, 0.02, 1.37]]}, {"site": "Li", "mean": 1.13, "tensor": [[1.18, 0.06, -0.09], [-0.02, 1.13, 0.16], [-0.01, 0.09, 1.09]]}, {"site": "N1", "mean": -1.09, "tensor": [[-0.78, -0.08, -0.06], [-0.05, -0.99, 0.16], [-0.03, 0.19, -1.49]]}, {"site": "N2", "mean": -1.11, "tensor": [[-1.47, 0.21, -0.3], [0.19, -0.95, 0], [-0.25, -0.04, -0.91]]}, {"site": "H1", "mean": 0.38, "tensor": [[0.49, 0.1, -0.04], [0.24, 0.35, 0.05], [-0.14, 0.05, 0.3]]}, {"site": "H2", "mean": 0.43, "tensor": [[0.38, 0.2, 0.03], [0.11, 0.47, 0.21], [0.04, 0.34, 0.43]]}, {"site": "H3", "mean": 0.34, "tensor": [[0.37, -0.07, -0.04], [-0.03, 0.45, 0.02], [-0.04, -0.08, 0.19]]}, {"site": "H4", "mean": 0.35, "tensor": [[0.44, -0.11, 0.06], [-0.2, 0.35, 0.03], [0.14, 0.03, 0.26]]}, {"site": "S1", "mean": 3.21, "tensor": [[3.21, -0.01, 0.07], [-0.03, 3.12, 0.13], [0.02, 0.06, 3.28]]}, {"site": "S2", "mean": 3.12, "tensor": [[3.1, 0.12, -0.05], [0.1, 3.25, -0.04], [-0.05, -0.05, 3.01]]}, {"site": "O1", "mean": -1.37, "tensor": [[-1.74, 0.53, 0.05], [0.58, -1.39, -0.04], [-0.03, 0, -0.97]]}, {"site": "O2", "mean": -1.37, "tensor": [[-1.0, -0.04, -0.05], [-0.04, -1.42, -0.49], [-0.03, -0.58, -1.68]]}, {"site": "O3", "mean": -1.29, "tensor": [[-1.11, -0.13, 0.09], [-0.2, -1.71, 0.4], [0.11, 0.45, -1.04]]}, {"site": "O4", "mean": -1.36, "tensor": [[-1.54, 0.09, 0.61], [0.12, -1.03, -0.06], [0.45, 0, -1.52]]}, {"site": "O5", "mean": -1.36, "tensor": [[-1.79, -0.52, -0.03], [-0.54, -1.28, -0.05], [0.05, -0.02, -1.01]]}, {"site": "O6", "mean": -1.34, "tensor": [[-1.09, -0.35, -0.23], [-0.25, -1.63, -0.45], [-0.23, -0.43, -1.31]]}], "infrared_active_frequencies_cm-1": [52, 66, 71, 85, 89, 97, 101, 116, 127, 131, 144, 175, 354, 364, 371, 385, 395, 415, 432, 516, 535, 554, 556, 568, 586, 593, 606, 777, 782, 912, 936, 1049, 1069, 1132, 1152, 1192, 1229, 1242, 1257, 1588, 1617, 3312, 3390, 3475, 3477], "permittivity_that_each_adds": [0.27, 0.53, 0.51, 0.03, 0.08, 0.13, 0.08, 0.04, 0.07, 0.06, 0.02, 0.0, 0.06, 0.17, 0.06, 0.02, 0.01, 0.1, 0.05, 0.0, 0.0, 0.03, 0.01, 0.0, 0.02, 0.01, 0.02, 0.08, 0.06, 0.01, 0.01, 0.02, 0.02, 0.01, 0.01, 0.06, 0.02, 0.03, 0.02, 0.0, 0.0, 0.0, 0.0, 0.0, 0.0], "other_optical_frequencies_cm-1": [40, 47, 49, 54, 66, 82, 86, 96, 105, 113, 117, 133, 136, 171, 183, 340, 356, 376, 398, 408, 424, 437, 523, 539, 546, 562, 568, 574, 598, 606, 810, 825, 942, 979, 1046, 1075, 1127, 1165, 1176, 1235, 1238, 1286, 1586, 1614, 3308, 3391, 3471, 3477], "highest_polar_longitudinal_frequency_cm-1": 3483}, "ground_state": {"method": "r²SCAN", "program": "dft", "energy_above_hull_meV_per_atom": 73, "magnetic_order": "none"}, "notes_on_the_results": {"notes": ["Of the 2.73 that the ions add to the mean permittivity, 0.53 comes from the vibration at 66 cm⁻¹ (kinetic energy 54% Cs, 25% O and 13% S), 0.51 from that at 71 cm⁻¹ (53% Cs, 30% O and 12% S) and 0.27 from that at 52 cm⁻¹ (42% Cs, 30% O, 13% S and 11% N). The polar vibrations' mean frequency, weighted by what each adds and taken over inverse squares, is 85 cm⁻¹.", "The lowest optical vibration's kinetic energy is 69% O and 22% Cs, and the highest one's 92% H.", "The structure's symmetry forbids piezoelectricity."], "on_the_method": {"known_error": "In our tests against measurements, in r²SCAN, electronic permittivities of main-group and closed-shell compounds were typically 4% too high (65 crystals), and static ones under 20 were 4% off (85, mostly measured at room temperature), but no tested crystal was molecular or hydrogen-bonded."}}, "run_times": {"this_property": ["r²SCAN DFPT Γ-point phonons, permittivity and Born charges with their ground state (32 atoms, 24 k-points, further k-points of its own for the field's response): 83 s on 16 vCPUs (Intel Xeon)."]}}